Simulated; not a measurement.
{"formula": "Li2MoO4", "space_group": "R-3", "property": "relaxed structure and ground state", "method": {"name": "PBE+U (U = 4.38 eV on Mo)", "program": "dft", "in_general": "The crystal is relaxed with density functional theory in a plane-wave PAW code, using PBE+U, with spin. That is PBE, a GGA functional, with Dudarev's U of 2.4 eV on V, 2.8 eV on Cr, 3.9 eV on Mn, 3.5 eV on Fe, 3.32 eV on Co, 6.2 eV on Ni, 4.38 eV on Mo and 6.2 eV on W. DFT starts from a learned potential's guess (PET-MAD or PET-OMat) where that lies near the starting structure, and from the starting structure too where the guess goes far. A few collinear magnetic orders are tried wherever a moment survives, and the relaxation keeps the starting symmetry unless such an order, or an order of the orbitals, lowers it. All this is at 0 K, for perfectly ordered crystals, without zero-point energy, spin–orbit coupling or long-range dispersion forces. Each U acts on the metal's d orbitals, made orthogonal to its neighbours' orbitals. The values are those that Wang et al. use (2021, Sci. Rep. 11, 15496), but we refitted V's, Cr's and Fe's to measured enthalpies, since theirs act on other orbitals and are too strong on these. With a U the d electrons can settle in several states, so the DFT code searches for the lowest within the cell. Where its orbitals have less symmetry than the crystal, the atoms are free to follow.", "caveats": ["The reference energies of O₂, F₂, Cl₂ and each metal with a U, and most values of U, were fitted to measured formation enthalpies, which may have included this crystal's."]}, "values": {"volume_Å3_per_atom": 14.03, "density_g_per_cm3": 2.94, "formation_energy_eV_per_atom": -2.267, "band_gap_eV": 4.4, "least_direct_gap_eV": 4.44, "magnetic_order": "none"}, "structure": {"cell": {"a": 14.522, "c": 9.677}, "sites": [["Li", "18f", 0.0173, 0.2107, 0.4142], ["Li", "18f", 0.0201, 0.2125, 0.085], ["Mo", "18f", 0.0166, 0.2124, 0.7497], ["O", "18f", 0.0013, 0.3265, 0.7487], ["O", "18f", 0.0843, 0.2107, 0.5972], ["O", "18f", 0.0855, 0.212, 0.902], ["O", "18f", 0.0976, 0.2101, 0.2496]], "relaxed_in": "PBE+U (U = 4.38 eV on Mo)", "starting_structure": "a measured one from the Crystallography Open Database", "before_relaxation": {"space_group": "R-3", "cell": {"a": 14.318, "c": 9.576}, "sites": [["Li", "18f", 0.0194, 0.2117, 0.4139], ["Li", "18f", 0.0242, 0.2136, 0.0851], ["Mo", "18f", 0.0193, 0.2151, 0.7494], ["O", "18f", 0.0019, 0.3283, 0.7487], ["O", "18f", 0.0875, 0.2138, 0.5965], ["O", "18f", 0.0889, 0.2145, 0.9019], ["O", "18f", 0.0996, 0.2098, 0.2502]]}}, "measured": ["Measured at 150 K: a = 14.318 Å and c = 9.576 Å (Yip et al., Dalton Transactions, 2009; COD 7024042). The relaxed volume is 4.0% larger. In the measured cell, the relaxed fractional coordinates put every atom within 0.06 Å of its measured place."], "notes_on_the_results": {"notes": ["Relaxed Li₂MoO₄: space group R-3, 42 atoms in the primitive cell, 14.03 Å³ per atom, 2.94 g/cm³", "Neighbours: Li1 and Li2 have 4 O at 1.96 to 2.02 Å [LiO₄ tetrahedron, angles 103 to 116°]. Mo has 4 O at 1.78 Å [MoO₄ tetrahedron]. O1, O2, O3 and O4 have 1 Mo at 1.78 Å and 2 Li at 1.96 to 2.02 Å. The shortest Li–Li distance is 3.19 Å and Li–Mo 3.25 Å.", "Formation energy: −2.267 eV per atom, from bcc Li (space group Im-3m), Mo's fitted energy and O₂'s fitted energy.", "Magnetism: no moments survive from a start with parallel spins.", "Occupations of the d shells' natural orbitals, out of 1 for each spin, with U = 4.38 eV on Mo: Mo, 0.41, 0.40 × 3, 0.39 in both spins.", "Band gap (PBE+U): 4.40 eV, indirect, from Γ to a point near k = (0.04, 0.96, 0). The least direct gap is 4.44 eV, at a point near k = (0.96, −0.91, 0.01). Here k is in the reciprocal axes of the conventional cell."]}, "run_times": {"this_calculation": ["The learned potential PET-MAD, first guess at the structure, which DFT may not use (42 atoms): 11 s on 4 vCPUs (AMD EPYC).", "PBE+U single point, 2 runs (42 atoms): 12 s (80 k-points) and 15 s (3×3×3 k-mesh, spin-polarised) on 16 vCPUs (Intel Xeon).", "PBE+U relaxation (42 atoms, 3×3×3 k-mesh, 6 steps): 10 s on 16 vCPUs (Intel Xeon).", "PBE+U single point with band energies, 3 runs (42 atoms, 80 k-points): from 18 s (bands at 23 k-points) to 26 s (bands at 19 k-points) on 16 vCPUs, summing to 67 s.", "Together these used 28 vCPU-minutes."]}}